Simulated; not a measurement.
{"formula": "Ag3Zn4F12", "space_group": "Im-3", "property": "phonon spectrum", "method": {"name": "harmonic phonons by finite displacements in r²SCAN", "program": "The DFT code for the forces and phonopy 4.13 for the interpolation, with our own scripts for the force constants and sums", "known_error": "In our tests on crystals that r²SCAN makes magnetic metals, the highest optical frequency at Γ, without any longitudinal shift, was typically 4% from the measured one and at worst 19% (12 crystals), but it gave a stable ferromagnet (hcp Co) a large imaginary mode in two programs."}, "notes": ["The force constants are from frozen waves at 3 distinct wavevectors, on a superlattice that is at least 13 Å across.", "The electrons are smeared by 0.15 eV, which weakens any anomaly that comes from the Fermi surface.", "The sums over the modes are given whether or not the crystal survives to each temperature, and leave out anharmonicity, thermal expansion, the electrons' part and the spins' part.", "The k-points can move a metal's low modes far: in our tests a denser mesh raised one by half in one metal, and made a large imaginary one real in another.", "The spectrum is that of this magnetic state, and weak moments that the real metal lacks could hide an instability.", "An instability that the Fermi surface causes between the calculated wavevectors could be missed, as could a weak one to a uniform strain.", "The Debye temperature is that of a Debye spectrum with the same mean frequency, and can lie far from the usual one, which rests on the sound waves.", "The dispersion's lines are in the reciprocal axes of the conventional cell, and run from Γ up to the wave that doubles the primitive cell. A point with * is interpolated, which is least sure for the lowest branches, and can make a real mode imaginary.", "The remaining notes are on the crystal's structure and ground state.", "Without a U, r²SCAN can turn an insulating oxide or halide with moments into a metal.", "r²SCAN can give a metal moments that are too large, or that the real one lacks, and can choose the wrong order."], "caution": "Some of these results are doubtful; see the notes after them.", "structure": {"cell": {"a": 7.877}, "sites": [["Ag", "6b", 0, 0.5, 0.5], ["Zn", "8c", 0.25, 0.25, 0.25], ["F", "24g", 0, 0.2091, 0.2969]], "relaxed_in": "r²SCAN", "starting_structure": "a calculated one from the Alexandria database"}, "values": {"has_imaginary_modes": false, "highest_frequency_cm-1": 500, "optical_frequencies_at_gamma_cm-1": [53, 53, 53, 75, 75, 76, 76, 76, 88, 108, 108, 108, 121, 121, 146, 146, 146, 156, 156, 156, 168, 168, 168, 197, 197, 197, 213, 223, 223, 230, 230, 230, 244, 244, 244, 279, 279, 279, 279, 279, 279, 280, 296, 296, 296, 375, 410, 410, 413, 413, 413, 466, 466, 466], "frequencies_at_zone_boundary_cm-1": {"N": [49, 51, 51, 61, 64, 68, 68, 70, 87, 88, 88, 108, 121, 122, 127, 129, 130, 135, 138, 155, 158, 159, 164, 168, 171, 174, 179, 182, 190, 190, 201, 204, 213, 219, 219, 223, 230, 237, 255, 271, 278, 280, 283, 296, 299, 316, 323, 344, 351, 363, 371, 404, 408, 453, 458, 481, 486], "H": [59, 59, 59, 62, 62, 62, 89, 89, 89, 98, 98, 98, 105, 105, 105, 127, 127, 127, 134, 147, 147, 153, 153, 153, 183, 183, 183, 194, 197, 197, 206, 206, 206, 226, 226, 226, 237, 237, 260, 260, 260, 268, 277, 277, 301, 301, 301, 391, 391, 391, 416, 416, 416, 426, 426, 426, 500]}, "dispersion_cm-1": {"(ζ, 0, 0)": {"ζ = 0": [0, 0, 0, 53, 53, 53, 75, 75, 76, 76, 76, 88, 108, 108, 108, 121, 121, 146, 146, 146, 156, 156, 156, 168, 168, 168, 197, 197, 197, 213, 223, 223, 230, 230, 230, 244, 244, 244, 279, 279, 279, 279, 279, 279, 280, 296, 296, 296, 375, 410, 410, 413, 413, 413, 466, 466, 466], "ζ = 1/2*": [44, 47, 54, 61, 62, 72, 75, 77, 79, 81, 95, 97, 98, 110, 115, 128, 132, 135, 142, 149, 155, 155, 167, 168, 173, 173, 180, 187, 191, 201, 204, 208, 220, 223, 225, 231, 231, 240, 262, 265, 272, 278, 284, 291, 293, 301, 334, 334, 335, 390, 407, 410, 414, 425, 461, 461, 491], "ζ = 1": [59, 59, 59, 62, 62, 62, 89, 89, 89, 98, 98, 98, 105, 105, 105, 127, 127, 127, 134, 147, 147, 153, 153, 153, 183, 183, 183, 194, 197, 197, 206, 206, 206, 226, 226, 226, 237, 237, 260, 260, 260, 268, 277, 277, 301, 301, 301, 391, 391, 391, 416, 416, 416, 426, 426, 426, 500]}, "(ζ, ζ, 0)": {"ζ = 0": [0, 0, 0, 53, 53, 53, 75, 75, 76, 76, 76, 88, 108, 108, 108, 121, 121, 146, 146, 146, 156, 156, 156, 168, 168, 168, 197, 197, 197, 213, 223, 223, 230, 230, 230, 244, 244, 244, 279, 279, 279, 279, 279, 279, 280, 296, 296, 296, 375, 410, 410, 413, 413, 413, 466, 466, 466], "ζ = 1/4*": [32, 35, 52, 56, 57, 67, 71, 73, 76, 90, 91, 98, 99, 110, 114, 126, 132, 139, 142, 145, 147, 157, 161, 165, 166, 175, 195, 198, 206, 207, 208, 214, 217, 222, 227, 228, 235, 237, 256, 267, 279, 283, 290, 293, 297, 300, 303, 315, 363, 388, 400, 406, 411, 430, 465, 475, 478], "ζ = 1/2": [49, 51, 51, 61, 64, 68, 68, 70, 87, 88, 88, 108, 121, 122, 127, 129, 130, 135, 138, 155, 158, 159, 164, 168, 171, 174, 179, 182, 190, 190, 201, 204, 213, 219, 219, 223, 230, 237, 255, 271, 278, 280, 283, 296, 299, 316, 323, 344, 351, 363, 371, 404, 408, 453, 458, 481, 486]}, "(ζ, ζ, ζ)": {"ζ = 0": [0, 0, 0, 53, 53, 53, 75, 75, 76, 76, 76, 88, 108, 108, 108, 121, 121, 146, 146, 146, 156, 156, 156, 168, 168, 168, 197, 197, 197, 213, 223, 223, 230, 230, 230, 244, 244, 244, 279, 279, 279, 279, 279, 279, 280, 296, 296, 296, 375, 410, 410, 413, 413, 413, 466, 466, 466], "ζ = 1/2*": [53, 53, 53, 60, 63, 63, 72, 72, 72, 99, 99, 99, 118, 118, 118, 139, 139, 146, 157, 157, 157, 168, 168, 168, 181, 181, 181, 184, 184, 194, 194, 194, 208, 208, 208, 224, 236, 236, 236, 278, 278, 282, 283, 283, 283, 344, 344, 344, 366, 366, 366, 370, 370, 471, 480, 480, 480], "ζ = 1": [59, 59, 59, 62, 62, 62, 89, 89, 89, 98, 98, 98, 105, 105, 105, 127, 127, 127, 134, 147, 147, 153, 153, 153, 183, 183, 183, 194, 197, 197, 206, 206, 206, 226, 226, 226, 237, 237, 260, 260, 260, 268, 277, 277, 301, 301, 301, 391, 391, 391, 416, 416, 416, 426, 426, 426, 500]}}, "density_of_states": {"bin_width_cm-1": 25, "percent_of_modes": [0, 2, 11, 7, 6, 8, 10, 7, 9, 6, 4, 9, 2, 2, 2, 3, 3, 1, 3, 2]}, "mean_frequency_cm-1": 212, "mean_frequency_by_element_cm-1": {"Ag": 100, "Zn": 185, "F": 249}, "debye_temperature_of_the_mean_frequency_K": 407, "widest_gap_cm-1": 0, "zero_point_energy_meV_per_atom": 39.5, "vibrational_free_energy_meV_per_atom": {"50 K": 39, "100 K": 36, "200 K": 19, "298 K": -7, "600 K": -130, "1000 K": -351}, "vibrational_entropy_J_per_K_mol_atoms": {"50 K": 3.2, "100 K": 9.8, "200 K": 21.6, "298 K": 30.1, "600 K": 46.5, "1000 K": 59.1}, "isochoric_heat_capacity_J_per_K_mol_atoms": {"50 K": 6.1, "100 K": 13.3, "200 K": 20.1, "298 K": 22.4, "600 K": 24.3, "1000 K": 24.7}, "isochoric_specific_heat_at_298_K_J_per_g_K": 0.524, "mean_on_site_force_constant_N_per_m": {"Ag": 95, "Zn": 158, "F": 85}, "rms_displacement_along_one_axis_at_298_K_Å": {"Ag": 0.122, "Zn": 0.089, "F": 0.126}, "rms_displacement_along_one_axis_at_0_K_Å": {"Ag": 0.046, "Zn": 0.042, "F": 0.069}}, "ground_state": {"method": "r²SCAN", "program": "dft", "energy_above_hull_meV_per_atom": 21, "magnetic_order": "ferromagnetic", "kind_of_order_is_decided_in_this_method": false}, "notes_on_the_results": {"notes": ["The zone's boundary is listed only where a wave doubles the cell. The softest mode there has 78% of its kinetic energy on Ag and 13% on F, and moves the atoms mostly across the wavevector. Ag moves furthest.", "The spectrum has no gap wider than 6 cm⁻¹.", "It's calculated as a metal, without LO–TO splitting, so if the real crystal has a gap, the top of each band of modes may be too low.", "The forces are those of its calculated ferromagnetic order at 0 K.", "The remaining notes are on the crystal's structure and ground state.", "The magnetic order is undecided, since the lowest states are too close to rank with confidence."]}, "run_times": {"this_property": ["r²SCAN single point, 29 runs (spin-polarised): from 11 s (19 atoms, 6×6×6 k-mesh) to 3.1 min (38 atoms, 108 k-points) on 16 vCPUs (AMD EPYC), summing to 61 min.", "phonopy, phonon spectrum and thermal properties from given force constants (19 atoms): 2 s on 4 vCPUs (AMD EPYC).", "phonopy, phonon density of states from given force constants (19 atoms): 2 s on 4 vCPUs (AMD EPYC).", "phonopy, phonon dispersion from given force constants (19 atoms): 2 s on 4 vCPUs (AMD EPYC).", "Together these used 16 vCPU-hours."]}}